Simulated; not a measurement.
{"formula": "RbF", "space_group": "Fm-3m", "property": "the optical frequencies, with the atoms that move in each", "method": {"name": "lattice dynamics at Γ, starting from the crystal as relaxed in BEEF-vdW", "program": "VASP 6.6.1", "run_in": "BEEF-vdW", "as_run": ["VASP calculated the vibrations at Γ from displacements in BEEF-vdW, for the relaxed crystal."], "in_general": "The harmonic frequencies at the zone centre of the primitive cell are calculated in the ground state's own method and magnetic order, for a metal or an insulator. They leave out the longitudinal shift, anharmonicity and the rest of the zone, so they can't show that a crystal is stable. Against 15 or more crystals' measurements, r²SCAN's and HSE06's highest frequency was typically 2 or 3% off, more if soft. Our DFT code gives the force constants, or VASP the forces on displaced atoms, from which our own scripts take them. The scripts impose the crystal's symmetry and the acoustic sum rule, and find the modes."}, "notes": ["VASP calculated the vibrations at Γ from displacements in BEEF-vdW, for the relaxed crystal."], "structure": {"cell": {"a": 5.83}, "sites": [["Rb", "4a", 0, 0, 0], ["F", "4b", 0.5, 0.5, 0.5]], "relaxed_in": "BEEF-vdW", "starting_structure": "a measured one from the Crystallography Open Database"}, "values": {"lowest_optical_vibration_at_Γ_in_cm⁻¹": 125, "highest_vibration_at_Γ_without_the_longitudinal_shift_in_cm⁻¹": 125}, "notes_on_the_results": {"notes": ["Optical vibrations at Γ in cm⁻¹: 125 (×3). Its kinetic energy is 82% F and 18% Rb. In a polar crystal these are the transverse frequencies.", "Each element's frequency in cm⁻¹, if one of its atoms moved in every primitive cell, all in step, with the other atoms held, as a root mean square over sites and directions: Rb 53 and F 113. The root mean square of all the frequencies at Γ, with the three acoustic ones as zero, is 88 cm⁻¹."]}, "run_times": {"this_calculation": ["VASP, BEEF-vdW forces in one displaced cell for Γ phonons, 2 runs (2 atoms, 6×6×6 k-mesh): 25 to 26 s each on 16 vCPUs (AMD EPYC)."]}}